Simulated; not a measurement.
{"formula": "C4H14Br2N2", "space_group": "P2_1/c", "property": "Bader charges", "method": {"name": "r²SCAN+rVV10, with Bader's analysis of the density", "program": "our DFT code", "known_error": "In our tests on over 100 crystals, our DFT code's and VASP's mean charges of an element differed by 0.01 e in the median, and by about 0.3 e at most, in perchlorates, where our DFT code's match a calculation with all the electrons."}, "notes": ["Sites are numbered by element in the order of the structure's list, and are given only where an element's atoms differ by 0.05 e or more.", "A Bader charge is not an oxidation state: in a salt it's usually smaller, and in an alloy it also counts how the atoms share the space.", "Our own script averages the atoms' charges, and gives any maximum of the density on a bond between two like atoms of a non-metal or metalloid to those atoms.", "The remaining notes are on the crystal's structure and ground state.", "In a crystal of molecules, the gap in r²SCAN+rVV10 was typically 35 to 45% narrower than by G₀W₀ in our tests."], "values": {"mean_charges_e": {"C": 0.14, "H": 0.23, "N": -1.13, "Br": -0.75}, "charges_of_unlike_sites_e": {"C1": 0.28, "C2": 0.01, "H1": 0.47, "H2": 0.07, "H3": 0.02, "H4": 0.47, "H5": 0.07, "H6": 0.02, "H7": 0.47}, "mean_basin_volumes_Å3": {"C": 8.2, "H": 5.1, "N": 13.0, "Br": 42.3}}, "structure": {"cell": {"a": 4.578, "b": 8.494, "c": 11.191, "beta": 93.37}, "sites": [["C", "4e", 0.0775, 0.2021, 0.0713], ["C", "4e", 0.0983, 0.5599, 0.4717], ["H", "4e", -0.0072, 0.5798, 0.8499], ["H", "4e", 0.1848, 0.2582, -0.0023], ["H", "4e", 0.2042, 0.5065, 0.3963], ["H", "4e", 0.2206, 0.7227, 0.8061], ["H", "4e", 0.2419, 0.1701, 0.1419], ["H", "4e", 0.2711, 0.5977, 0.5374], ["H", "4e", 0.268, 0.6384, 0.9424], ["N", "4e", 0.1152, 0.6772, 0.8778], ["Br", "4e", 0.3866, 0.603, 0.1598]], "relaxed_in": "r²SCAN+rVV10", "starting_structure": "a measured one from the Crystallography Open Database"}, "ground_state": {"method": "r²SCAN+rVV10", "program": "our DFT code", "energy_above_hull_meV_per_atom": 60, "magnetic_order": "none"}, "run_times": {"this_property": ["Our DFT code, r²SCAN+rVV10 single point with Bader charges (44 atoms, 96 k-points): 18 s on 16 vCPUs (AMD EPYC)."]}}